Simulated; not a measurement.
{"film": "amorphous In–Ga oxide (In:Ga = 1:1)", "defect": "one added H", "method": "Plane-wave PAW DFT in VASP 6.6.1, with the potentials In_d, Ga_d_GW, Zn, O and H, at 450 eV, in a periodic amorphous cell of about 72 metal atoms, made self-consistent at the one k-point (¼, ¼, ¼). Each run begins with a rough one in PBEsol, which in a charged cell gives a BRMIX warning, as it starts from neutral atoms. Every run is a single point at a structure that r²SCAN relaxed in our DFT code, in a cell that a learned potential had quenched. A defect's structure is a minimum from a search about one site. It needn't be the lowest there, nor its charge the stable one. The cell has one defect for about 100 O, and a uniform background cancels any charge. Its O are matched to the perfect film's by the least movement, which also names any vacant site, and a distance from the defect is from the nearest of that site and its H. The O K edge is the absorption of X-rays by one O's 1s electron, in the dipole approximation, as the mean of three polarisations. The cell is made self-consistent, without spin, with a whole 1s electron or half of one taken from that O and from the cell, in the meta-GGA r²SCAN or LAK. With that density held, the empty levels are found at four special k-points. A line's energy is its level, plus the cost in total energy of the whole hole in the same functional, plus one constant for each method, which puts crystalline ZnO's highest peak at 537.6 eV, the median of seven published spectra, which span 1.1 eV. Lines are Gaussians, 1 eV wide at half height, and there are no vibrations or excitations of a second electron. Everything is for 528 to 548 eV. The edge is where the cross-section first reaches 0.25 Mb, the mean energy is weighted by it, and a peak is a maximum that stands out by 3% of the highest. An initial-state shift is the depth of r²SCAN's 1s level with no hole, less the mean in the perfect cell. For that, the levels of the half of the atoms that lie furthest from the defect are aligned with the perfect cell's. The O is the hydroxyl's, or at a vacancy the one within 4 Å whose level the vacancy changes most, up or down. It's compared with the O at the same site of the perfect film. A film's spectrum would be the mean over all its O. The initial-state shifts aren't corrected for the charged defect's periodic images or background. In, Ga and Zn count as bonded to O within 2.65, 2.35 and 2.5 Å, and to H within 2.45, 2.2 and 2.25, and H to O within 1.3.", "film's_making": "The film is modelled by 8 cubic, periodic and stoichiometric cells of 180 atoms, with no surface and no hydrogen of their own. A learned potential cooled each from a melt, at 10 K/ps from 1,900 to 700 K, at no pressure. r²SCAN relaxed the cells to zero pressure, though a cube keeps a shear stress of about 1 GPa, and aged them: it put a vacancy (neutral, and +2) or a proton at each O, or a hydride beside each metal atom, relaxed, undid that and relaxed again, and kept any form that was over 0.04 eV lower with no O–O or metal–metal bond. A wider search can still find lower ones. A sputtered or ALD film isn't made so, and its structure may differ.", "known_errors": "At three sites in r²SCAN with a whole hole, a 3×3×3 mesh in place of the four k-points changed the cross-section by 1% on average, and moved the edge and peaks by at most 0.1 eV, though a faint peak can come or go. No larger cell was tried, and no second code has repeated a spectrum.", "lab_check": "Six measured peaks of crystalline β-Ga₂O₃, In₂O₃ and Mg(OH)₂ were compared with our nearest ones. On the scale that we had fixed beforehand, from the highest peaks of ZnO and MgO, r²SCAN's with a whole hole were 1.0 eV off on average, or 30% of the peaks' spacing, which misses our bar of 15%. That matched different peaks of MgO, so after seeing the spectra we set the scale here on ZnO alone. On it the miss is 0.5 eV (15%) with a whole hole in either functional, which is no fresh test. Half a hole does as well on the oxides, but gives no separate first peak in the hydroxide. The heights weren't checked, and we found no measured spectrum of a film like these or of a defect.", "series": "O K edges: added H atoms in amorphous In–Ga oxide (In:Ga = 1:1)", "cell": {"name": "cell 6, site 79", "atoms_with_no_defect": "In36 Ga36 O108", "side_Å": 13.23, "film's_density_g/cm³": 6.02}, "charge": "+1", "hydrogen_is": "a hydroxyl", "atoms_within_4_Å_of_the_defect_or_described_below,_by_their_numbers_in_this_cell,_xyz_in_Å": "H 180: 0.00 0.00 0.00; O 169: -0.31 0.92 -0.20; O 151: 0.49 -1.43 0.52; Ga 46: -0.86 1.49 1.50; Ga 62: 2.18 -1.11 -0.14; O 79: 2.24 0.37 -1.48; In 35: -0.59 -2.47 -0.99; In 29: 0.52 1.86 -1.96; O 118: 2.86 0.21 1.05; O 93: -2.16 0.46 2.17; O 129: -3.07 -0.35 -0.62; O 117: 1.39 -2.16 -1.98; O 133: 0.49 1.70 2.78; Ga 67: -2.40 0.46 -2.21; O 112: -1.51 -1.45 -2.55; O 154: -0.95 1.14 -3.26; In 13: 0.41 -2.98 2.08; Ga 48: -3.46 -0.35 1.17; O 175: -1.11 3.26 1.36; In 34: 2.19 0.51 2.99; O 106: -1.22 -3.56 0.66; O 119: 1.67 -1.57 3.21; O 125: -2.68 2.34 -1.74; O 123: 0.02 3.77 -1.25", "about_this_form": ["The film doesn't go back once this defect is undone, so its changes include a lasting rearrangement."], "O": "atom 169", "is": "a hydroxyl's O", "neighbours_(and_how_many_O_each_metal_has)": "Ga at 1.87 Å (4 O), In at 2.16 Å (5 O); H at 0.996 Å", "from_the_defect_Å": 1.0, "in_the_perfect_film": "Ga at 1.90 Å (4 O), In at 2.11 Å (5 O), In at 2.22 Å (6 O), Ga at 2.34 Å (6 O)", "moved_from_there_Å": 0.6, "initial-state_shift_in_r²SCAN_eV": 0.78, "of_which_the_change_from_the_perfect_film_eV": 0.63, "absorption_in_the_perfect_film": {"cross-section_in_Mb_at_every_0.5_eV_from_528_eV": {"r²SCAN, whole hole": "0.00 0.00 0.00 0.00 0.00 0.01 0.05 0.13 0.30 0.58 0.88 1.08 1.03 0.84 0.72 0.67 0.67 0.72 0.77 0.74 0.67 0.62 0.58 0.60 0.67 0.72 0.63 0.47 0.37 0.35 0.38 0.39 0.37 0.38 0.38 0.37 0.35 0.32 0.30 0.29 0.29", "r²SCAN, half a hole": "0.00 0.00 0.00 0.00 0.01 0.04 0.09 0.18 0.33 0.53 0.74 0.90 1.02 1.01 0.89 0.81 0.80 0.84 0.90 0.87 0.81 0.75 0.72 0.77 0.90 0.95 0.78 0.56 0.47 0.49 0.49 0.46 0.47 0.48 0.44 0.40 0.38 0.36 0.36 0.34 0.34", "LAK, whole hole": "0.00 0.00 0.00 0.00 0.00 0.02 0.06 0.15 0.33 0.60 0.88 1.03 0.95 0.79 0.71 0.67 0.65 0.70 0.74 0.70 0.63 0.58 0.56 0.58 0.65 0.68 0.59 0.45 0.37 0.36 0.39 0.39 0.36 0.37 0.38 0.36 0.33 0.30 0.29 0.29 0.28"}, "peaks_in_eV_(and_Mb)": {"r²SCAN, whole hole": "533.6 (1.10), 537.0 (0.77), 540.4 (0.72), 543.3 (0.40)", "r²SCAN, half a hole": "534.2 (1.04), 537.1 (0.90), 540.3 (0.96), 542.8 (0.50)", "LAK, whole hole": "533.6 (1.04), 537.0 (0.74), 540.4 (0.68), 543.2 (0.39)"}, "edge_eV": {"r²SCAN, whole hole": 531.89, "r²SCAN, half a hole": 531.75, "LAK, whole hole": 531.82}, "mean_energy_eV": {"r²SCAN, whole hole": 538.44, "r²SCAN, half a hole": 538.69, "LAK, whole hole": 538.42}}, "absorption_with_the_defect": {"cross-section_in_Mb_at_every_0.5_eV_from_528_eV": {"r²SCAN, whole hole": "0.00 0.00 0.00 0.00 0.00 0.00 0.00 0.00 0.01 0.04 0.12 0.26 0.44 0.62 0.75 0.79 0.83 0.81 0.81 0.86 0.87 0.92 1.06 1.20 1.27 1.25 1.09 0.78 0.54 0.39 0.33 0.32 0.35 0.39 0.39 0.38 0.36 0.32 0.31 0.32 0.34", "r²SCAN, half a hole": "0.00 0.00 0.00 0.00 0.00 0.00 0.00 0.01 0.03 0.08 0.15 0.25 0.34 0.42 0.51 0.68 0.78 0.77 0.77 0.81 0.82 0.84 0.84 0.84 0.93 1.23 1.45 1.45 1.21 0.83 0.58 0.54 0.57 0.55 0.54 0.53 0.48 0.43 0.41 0.41 0.39", "LAK, whole hole": "0.00 0.00 0.00 0.00 0.00 0.00 0.00 0.00 0.01 0.04 0.11 0.24 0.42 0.60 0.72 0.77 0.84 0.84 0.81 0.85 0.87 0.91 1.03 1.19 1.26 1.20 1.05 0.77 0.54 0.39 0.33 0.32 0.34 0.38 0.39 0.39 0.37 0.33 0.31 0.31 0.33"}, "peaks_in_eV_(and_Mb)": {"r²SCAN, whole hole": "540.1 (1.27), 544.6 (0.39)", "r²SCAN, half a hole": "541.2 (1.47)", "LAK, whole hole": "536.2 (0.86), 539.9 (1.26), 544.9 (0.39)"}, "edge_eV": {"r²SCAN, whole hole": 533.48, "r²SCAN, half a hole": 533.49, "LAK, whole hole": 533.52}, "mean_energy_eV": {"r²SCAN, whole hole": 539.63, "r²SCAN, half a hole": 540.38, "LAK, whole hole": 539.65}}, "change_from_the_perfect_film_eV": {"edge": {"r²SCAN, whole hole": 1.58, "r²SCAN, half a hole": 1.74, "LAK, whole hole": 1.7}, "mean energy": {"r²SCAN, whole hole": 1.19, "r²SCAN, half a hole": 1.69, "LAK, whole hole": 1.23}}, "run_times": ["r²SCAN ground state, with core levels and field gradients, in VASP, 2 runs (180 to 181 atoms): 664 to 932 s each on 16 vCPUs (AMD EPYC).", "r²SCAN single point with a core hole, and its absorption at that density, in VASP, 2 runs (180 to 181 atoms): 1,526 to 1,876 s each on 16 vCPUs (AMD EPYC).", "r²SCAN single point with half a core hole, and its absorption at that density, in VASP, 2 runs (180 to 181 atoms): 1,773 to 3,617 s each on 16 vCPUs (AMD EPYC).", "LAK single point with a core hole, and its absorption at that density, in VASP, 2 runs (180 to 181 atoms): 2,328 to 2,734 s each on 16 vCPUs (AMD EPYC, Intel Xeon).", "LAK ground state, with core levels and field gradients, in VASP, 2 runs (180 to 181 atoms): 619 to 1,495 s each on 16 vCPUs (AMD EPYC, Intel Xeon)."]}